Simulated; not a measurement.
{"defect": "a regular Si atom, as a place where a carrier may trap itself", "place": "1.6 Å into the amorphous SiO₂ from interface 2, the first interface of SiO₂ with HfO₂", "stack": "La-doped HfO₂/SiO₂ on Si(001)", "series": ["regular sites of one stack as traps, in a stack of La-doped HfO₂/SiO₂ on Si(001)"], "model": "The clean cell has 287 atoms and is 10.9 × 10.9 Å in the plane. It repeats 16 Å of Si, 6 Å of amorphous SiO₂, 11 Å of amorphous HfO₂ and 6 Å of amorphous SiO₂, with no vacuum. The cell is a periodic stack of 16 Å of Si(001), at its own r²SCAN lattice in the plane, and 11 Å of amorphous HfO₂, of about 9.0 g/cm³, with 6 Å of amorphous SiO₂ between them on each side. Two La atoms (1.7×10¹⁴ cm⁻²) lie at each interface of the SiO₂ with the HfO₂, as a dipole layer. The channel's two faces have 24 Si–O and 4 Si–H bonds, and 2 Si–Si between their own atoms. The film has just enough oxygen to close every shell. The learned potentials NEP89 and PET-MAD melted the film and cooled it over about 160 ps, with restraints that kept the faces' chosen bonds, the layers and a small dipole, and kept it from crystallising. It was chosen from several such quenches for a clean gap and a weak field in the channel, in r²SCAN. r²SCAN made and undid 24 defects in it, to let it settle, and relaxed its atoms and its period. A real interface has many local structures, and this is only one model.", "method": "Plane-wave PAW DFT in our DFT code, with waves that fade out about a cutoff of 510 eV and end at 561, the one k-point (¼, ¼, ¼) and 0.01 eV of Gaussian smearing. The meta-GGA r²SCAN and the screened hybrid HSE06 each relaxed all the atoms, at a fixed lattice. The learned potential PET-MAD, which knows no charge, relaxed 40 starts near this site and proposed 10 forms. Rough neutral single points, and then the relaxed states' orbitals, suggested which charges could be stable with the Fermi level between about -1.6 and 2.7 eV on HSE06's scale below. No charge past ±4 was tried, nor past ±2 in a cell that differs from the clean one only by an O atom or an added H. r²SCAN relaxed the likeliest forms, and some that were built by rule, with the charge 0 or −1. In each charge that it held, it also relaxed any new form among the lowest two that another learned potential found from those forms and 32 or more distortions. That search had two rounds, whose starts and forms are counted together, repeats included. The second had more and other distortions, and handed up to twice as many forms to r²SCAN. HSE06 relaxed the lowest of them and further starts, with the charge 0 or −1. Each charge's lowest state was then solved again, in every functional, with a free spin and a search for lower electronic states. A charge counts only if it stays at the defect. Its periodic images are removed by this study's own solution of Komsa and Pasquarello's model, with a Gaussian charge and a fitted dipole between layers of calculated permittivity, lined up at the far atoms. As a check, HSE06 relaxed each state again in a cell of twice the area, without that search. A layer's band edges are calculated apart, in the same functional on a k-mesh, and lined up by the potential at its inner atoms. They are the bulk material's, and lack a thin layer's confinement, though a monolayer's are those of the lone sheet. A crystal's have r²SCAN's shift from spin–orbit coupling, which nothing else has, and a glass's lie in the tails of its bands. No energy has vibrations or temperature.", "known_errors": "Against 10 measured levels of dangling bonds at Si and SiC under SiO₂, HSE06 was 0.58 eV off on average (28% of the gap). That failed our check, as it did no better between like cases than predicting no change. On Si its +1/0 levels were on average 0.31 eV too low (28%), and its 0/−1 levels 0.13 eV too high (12%). On SiC those of a C adatom over a second-layer C, which may not be the measured centre, were 2.01 eV too high (62%). Against 46 measured levels of main-group defects in bulk crystals, placed in the middle of such stacks' channels, HSE06 gave a value for 43, and was 0.13 eV off on average (7% of the gap). That missed our marks, but beat predicting no change between like cases. Against 24 measured levels of transition metals placed likewise, HSE06 was 0.18 eV off on average (13% of the gap). That passed our check. Against 9 measured levels in insulators, which are less surely assigned, HSE06 gave a value for 7, and was 0.54 eV off on average (8% of the insulator's calculated gap), mostly too low. That missed our marks, but beat predicting no change between like cases. Against 36 measured valence offsets at insulators, HSE06 was 0.73 eV off on average (36% of their size), mostly too low. That missed our marks, but beat predicting no change between like cases. HSE06's isotropic hyperfine couplings were a median of 22% from 9 measured ones. That missed our marks, but beat predicting no change between like cases. A 4×4 k-mesh moved r²SCAN's formation energies of seven defects by up to 0.03 eV (about 1%) in a stack on Si that is 12 Å wide, and a Si vacancy's by 0.18 eV (about 5%) in one of 11 Å. The search for forms had one round unless the method says two, and it can miss a lower one, above all in a glass. After one round, a harder search put some charge over 0.1 eV lower in r²SCAN in 18 of 70 random defects, by 0.55 eV on average (19% of those formation energies) and up to 1.3. After two, a third round did so in 8 of 50 others, by 0.47 eV on average (23% of those formation energies) and up to 1.0. A state with fewer than two unpaired electrons had our DFT code's light search for lower electronic states, and its standard one lowered none of 180 such states. In 139 defects, VASP's r²SCAN levels on the same structures differed by 0.02 eV on average (0.8% of the first layer's HSE06 gap).", "notes": ["The clean stack has this site as it stands, so the formation energies are only those of charging or reshaping it.", "None of the other charges that were tried gave HSE06 a deep level in that range. This cell can't show a shallow level.", "The defect may have further levels in its own layer's wider gap, since a charge whose orbital lies in the bands of Si can't be kept on it here."], "conventions": "Edges, levels and orbitals count from each functional's own valence edge of Si, where that layer comes nearest to the defect. A formation energy has the Fermi level there. Atoms keep their numbers in the clean stack. The near atoms' places count from the defect's centre, with z across the layers. Each is at its periodic image nearest that, so a bond may cross the cell's edge. An IAO charge is an atom's charge in our DFT code's intrinsic atomic orbitals.", "the_site_in_the_clean_stack_in_HSE06": {"atoms": [{"atom": "Si121", "bonds_angstrom": ["O 1.614", "O 1.623", "O 1.632", "O 1.639"], "bond_angles_degrees": [98.8, 107.3, 107.7, 107.9, 115.6, 118.9], "iao_charge": 1.8}]}, "band_edges_eV": {"HSE06": {"Si": {"valence": 0.0, "conduction": 1.13}, "amorphous SiO₂": {"valence": -3.76, "conduction": 3.71}, "amorphous HfO₂": {"valence": -2.34, "conduction": 3.21}}, "HISS": {"Si": {"valence": 0.0, "conduction": 1.41}, "amorphous SiO₂": {"valence": -4.27, "conduction": 4.27}, "amorphous HfO₂": {"valence": -2.71, "conduction": 3.65}}, "TASK": {"Si": {"valence": 0.0, "conduction": 1.0}, "amorphous SiO₂": {"valence": -3.53, "conduction": 4.97}, "amorphous HfO₂": {"valence": -2.08, "conduction": 3.23}}, "r²SCAN": {"Si": {"valence": 0.0, "conduction": 0.76}, "amorphous SiO₂": {"valence": -3.17, "conduction": 3.2}, "amorphous HfO₂": {"valence": -1.84, "conduction": 2.6}}, "G₀W₀ from HSE06, in the bulk crystal, on HSE06's scale, with no like correction to the defect's levels": {"known_error": "G₀W₀'s edges aren't shown to be better than the hybrids'. It has no vertex terms or vibrations, its gap of Si is 1.41 eV, or 26% over the 1.12 measured at room temperature, and a start from r²SCAN made seven crystals' gaps 6 to 15% narrower.", "Si": {"valence": -0.55, "conduction": 0.86}}}, "lowest held charges as the Fermi level rises through the gap of Si": {"HSE06": ["0"], "HISS": ["0"], "TASK": ["0"], "r²SCAN": ["0"]}, "charge_states": [{"charge": "0", "formation_energy_eV": {"HSE06": 0.0, "HISS": 0.0, "r²SCAN": 0.0}, "in_HSE06": {"net_spin_moment_mu_B": 0, "atoms": [{"atom": "Si121", "bonds_angstrom": {"O260": 1.614, "O184": 1.623, "O204": 1.632, "O253": 1.639}, "bond_angles_degrees": [98.8, 107.3, 107.7, 107.9, 115.6, 118.9], "iao_charge": 1.8, "iao_charge_in_the_clean_stack": 1.8}], "largest_move_of_a_host_atom_angstrom": {"within 5 Å": 0.0, "beyond": 0.0}, "included_correction_for_periodic_images_eV": 0.0, "near_atoms_angstrom": {"Si121": [0.0, 0.0, 0.0], "O260": [0.92, -1.15, -0.66], "O184": [-1.47, -0.64, 0.26], "O204": [0.04, 1.3, -0.98], "O253": [0.83, 0.62, 1.27], "O177": [-1.4, 2.03, 1.12], "Si215": [2.54, -1.22, -0.55], "Si163": [-2.23, -2.08, 0.34], "Hf125": [0.47, 2.75, 1.32], "Si241": [-0.48, 1.92, -2.39], "O166": [0.62, -2.28, 2.32], "O237": [3.01, -1.19, 0.99], "O263": [-1.07, -3.2, 0.39], "O135": [3.16, 0.12, -1.24], "O103": [-1.11, 0.74, -3.28], "Hf137": [2.51, 0.46, 2.58], "Si235": [-2.86, 1.93, 1.73]}}, "change of HSE06's formation energy in a cell of twice the area, eV": 0.0}], "charges_tried_and_not_held": {"HSE06": {"−1": "an electron lay in the stack's own empty states, wholly or in part"}, "r²SCAN": {"−1": "an electron lay in the stack's own empty states, wholly or in part"}}, "run_times": ["r²SCAN relaxation in our DFT code (287 atoms): 182 s on 16 vCPUs (AMD EPYC).", "search of the defect's forms with the learned potential PET-MAD, 2 runs (287 atoms): 226 to 463 s each on 16 vCPUs (AMD EPYC).", "r²SCAN single point with a search for lower states in our DFT code (287 atoms): 214 s on 32 vCPUs (AMD EPYC).", "r²SCAN rough single points on the proposed forms in our DFT code, 2 runs (287 atoms): 45 to 148 s each on 16 vCPUs (AMD EPYC).", "r²SCAN relaxation in our DFT code, 4 runs (287 atoms): 12 to 45 s each on one H100.", "relaxations with a learned potential, and not DFT, 2 runs (287 atoms): 8 to 16 s each on one shared H100.", "r²SCAN single point with a search for lower states in our DFT code (287 atoms): 20 s on one H100.", "HSE06 relaxation in our DFT code (287 atoms): 473 s on 32 vCPUs (AMD EPYC).", "HSE06 single point with a search for lower states in our DFT code (287 atoms): 79 s on one H200.", "HSE06 relaxation in our DFT code, 3 runs (287 to 574 atoms): 28 to 138 s each on one H100.", "HSE06 single point with a search for lower states in our DFT code (287 atoms): 73 s on one H100.", "HISS single point with a search for lower states in our DFT code (287 atoms): 106 s on one H100.", "HISS single point with a search for lower states in our DFT code (287 atoms): 97 s on one H200.", "TASK single point with a search for lower states in our DFT code (287 atoms): 22 s on one H100.", "TASK single point with a search for lower states in our DFT code (287 atoms): 197 s on 32 vCPUs (AMD EPYC).", "HSE06 relaxation in our DFT code (574 atoms): 92 s on one H200."]}